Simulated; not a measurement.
{"formula": "Na3Fe(SO4)3", "space_group": "R-3", "property": "relaxed structure and formation energy", "method": {"name": "r²SCAN+U (U = 2.5 eV on Fe)", "program": "dft", "known_error": "On oxides and halides with a U in our tests, it missed measured formation enthalpies by 0.03 eV per atom and volumes by 1% on average. Its competing phases and elements may have used any of our builds. Put on one zero, their energies agreed within 0.13 meV per atom in nine of ten, but about one magnetic run in fifty ended in another state."}, "notes": ["The hull is built from a list of measured and predicted phases of these elements, in the same method. Most of those were relaxed by a learned potential and then loosely by DFT, which in a few left the potential's cell as it was.", "The energies of the metals with a U, and of O₂, F₂ and Cl₂, each have a shift that is fitted to measured formation enthalpies.", "A label such as Fe1 counts that element's sites, in the structure's order.", "The formation energy is relative to bcc Na, Fe's fitted energy, orthorhombic S₈ and O₂'s fitted energy.", "Our list of phases has no other structure of this formula, so none was compared.", "In our tests on oxides, the gap in r²SCAN with a U missed measured ones by 0.5 eV on average, and was about as often too wide as too narrow.", "r²SCAN+U can choose the wrong magnetic order, or give one to a crystal that really has none."], "values": {"formation_energy_eV_per_atom": -1.865, "energy_above_hull_meV_per_atom": 0, "band_gap_eV": 2.4, "gap_is_direct": true, "least_direct_gap_eV": 2.4, "density_g_per_cm3": 2.91, "volume_Å3_per_atom": 12.41, "magnetic_order": "ferrimagnetic", "kind_of_order_is_decided_in_this_method": true, "net_moment_μB_per_formula_unit": 0.0, "dimensions_of_bonding": 3, "is_polar": false, "nearest_neighbours_Å": {"S–O": 1.45, "Fe–O": 1.99, "Na–O": 2.28}, "neighbours": {"Na": "7 O at 2.28 to 2.85 Å [1 more O at 3.14 Å]", "Fe1 and Fe2": "6 O at 1.99 to 2.01 Å [FeO₆ octahedron, angles 87 to 93°]", "S": "4 O at 1.45 to 1.51 Å", "O1 and O3": "1 S at 1.50 to 1.51 Å, 1 Fe at 1.99 to 2.01 Å (S–O–Fe 135 to 144°) and 1 Na at 2.61 to 2.85 Å", "O2": "1 S at 1.47 Å and 3 Na (1 at 2.28, 1 at 2.48 and 1 at 2.67 Å)", "O4": "1 S at 1.45 Å and 2 Na at 2.46 and 2.53 Å"}, "shortest_distances_of_other_pairs_Å": {"Na–S": 3.01, "Na–Na": 3.76, "Na–Fe": 3.95}, "lowest_mixture_of_other_formulas": [{"formula": "NaFe(SO4)2", "space_group": "C2/m", "share_of_atoms": 0.632, "formation_energy_eV_per_atom": -1.749, "structure_is_from": "the Materials Project"}, {"formula": "Na2SO4", "space_group": "Fddd", "share_of_atoms": 0.368, "formation_energy_eV_per_atom": -2.054, "structure_is_from": "the Materials Project"}], "energy_above_that_mixture_meV_per_atom": -4}, "structure": {"cell": {"a": 13.364, "c": 9.15}, "sites": [["Na", "18f", 0.0274, 0.4423, 0.3268], ["Fe", "3a", 0, 0, 0], ["Fe", "3b", 0, 0, 0.5], ["S", "18f", 0.0227, 0.187, 0.2403], ["O", "18f", -0.0149, 0.1185, 0.3805], ["O", "18f", 0.0293, 0.7389, 0.7588], ["O", "18f", 0.0359, 0.8966, 0.8823], ["O", "18f", 0.0855, 0.5661, 0.8902]], "relaxed_in": "r²SCAN+U (U = 2.5 eV on Fe)", "before_relaxation": {"source": "a calculated one from the Materials Project", "space_group": "R-3", "cell": {"a": 13.715, "c": 9.23}, "sites": [["Na", "18f", 0.0333, 0.4412, 0.3253], ["Fe", "3a", 0, 0, 0], ["Fe", "3b", 0, 0, 0.5], ["S", "18f", 0.0273, 0.1882, 0.2398], ["O", "18f", 0.0039, 0.1265, 0.3829], ["O", "18f", 0.0297, 0.7447, 0.7534], ["O", "18f", 0.0325, 0.898, 0.8778], ["O", "18f", 0.0799, 0.5615, 0.879]]}}, "notes_on_the_results": {"notes": ["DFT reaches this structure both by itself and after a learned potential has taken the relaxation's first steps. No distortion of lower symmetry was looked for, except any that an order of spins or orbitals brings, so the crystal may be unstable against one.", "Through its 7 O, Na shares edges with 3 Na and 2 S, and corners with 2 Na, 2 Fe and 3 S. Through its 6 O, each Fe shares corners with 6 Na and 6 S. Through its 4 O, S shares edges with 2 Na, and corners with 3 Na and 2 Fe.", "The relaxed crystal is itself among the listed phases, one from the Materials Project, and the Materials Project or the COD lists a sample in its space group.", "Its opposed Fe moments are equal, as in an antiferromagnet, and it counts as ferrimagnetic only because no symmetry relates their sites.", "Occupations of the d shells' natural orbitals, out of 1 for each spin, with U = 2.5 eV on Fe: Fe1, majority 1.00 × 2, 0.99 × 3 and minority 0.23 × 2, 0.08 × 3; Fe2, majority 0.99 × 5 and minority 0.22 × 2, 0.09 × 2, 0.08.", "The band gap is direct, at the zone-boundary point k = (0.5, 0, 0.5). Both edges of the gap belong to the spin of the positive moments. Here k is in the reciprocal axes of the conventional cell."]}, "run_times": {"relaxation_and_ground_state": ["The learned potential PET-OMat, first guess at the structure, which DFT may not use (38 atoms): 14 s on 4 vCPUs (AMD EPYC).", "r²SCAN+U single point, 13 runs (spin-polarised): from 7 s (38 atoms, 3×3×3 k-mesh) to 88 s (76 atoms, 64 k-points) on 16 vCPUs (AMD EPYC), summing to 5.1 min.", "r²SCAN+U single point (38 atoms, 3×3×3 k-mesh, light settings): 13 s on 4 vCPUs (AMD EPYC).", "r²SCAN+U relaxation, 2 runs (38 atoms, 3×3×3 k-mesh, spin-polarised, 7 steps): 21 to 23 s each on 16 vCPUs (AMD EPYC).", "r²SCAN+U single point with band energies, 2 runs (38 atoms, 128 k-points, spin-polarised): 40 s (bands at 30 k-points) and 69 s (bands at 47 k-points) on 16 vCPUs (AMD EPYC).", "Together these used 2.1 vCPU-hours."]}}